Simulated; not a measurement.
{"formula": "ZrZn4", "space_group": "Imma", "property": "electric field gradients and quadrupole couplings", "method": {"name": "r²SCAN", "program": "dft", "known_error": "In our tests on 74 crystals, 83 quadrupole couplings of various elements lay typically 10% from the measured ones, and within 25% four times in five, though small ones can be far off."}, "notes": ["The gradients are for atoms at rest. Vzz is the tensor's principal value of largest size. A coupling is the size of eQVzz/h, for the isotope's tabulated quadrupole moment Q (Stone, IAEA, INDC(NDS)-0833, 2021). A site's number counts its element's sites in the structure's order."], "caution": "Some of these results are doubtful; see the notes after them.", "values": {"sites": {"Zr": {"Vzz_1e21_V_per_m2": -5.13, "asymmetry": 0.09, "isotope": "91Zr", "quadrupole_coupling_size_MHz": 21.8, "highest_NQR_line_MHz": 6.53}, "Zn1": {"Vzz_1e21_V_per_m2": 5.52, "asymmetry": 0.66, "Vzz_axis": "at 58° to its shortest bond (to Zn)", "isotope": "67Zn", "quadrupole_coupling_size_MHz": 16.3, "highest_NQR_line_MHz": 4.56}, "Zn2": {"Vzz_1e21_V_per_m2": -5.74, "asymmetry": 0.57, "Vzz_axis": "along b (towards a neighbouring Zr)", "isotope": "67Zn", "quadrupole_coupling_size_MHz": 16.9, "highest_NQR_line_MHz": 4.81}, "Zn3": {"Vzz_1e21_V_per_m2": 6.05, "asymmetry": 0.21, "Vzz_axis": "along b", "isotope": "67Zn", "quadrupole_coupling_size_MHz": 17.8, "highest_NQR_line_MHz": 5.31}}}, "structure": {"cell": {"a": 4.199, "b": 5.812, "c": 13.021}, "sites": [["Zr", "4e", 0, 0.25, 0.3902], ["Zn", "4a", 0, 0, 0], ["Zn", "4e", 0, 0.25, 0.6119], ["Zn", "8h", 0, 0.0075, 0.8009]], "relaxed_in": "r²SCAN", "starting_structure": "a calculated one from the Alexandria database"}, "ground_state": {"method": "r²SCAN", "program": "dft", "energy_above_hull_meV_per_atom": 36, "magnetic_order": "none"}, "notes_on_the_results": {"notes": ["At Zr, a coarser mesh of k-points may change the gradient by up to a quarter, or by 0.04 × 10²¹ V/m² where it is small.", "The remaining notes are on the crystal's structure and ground state.", "The crystal lies 36 meV per atom above another structure of this formula, one built by analogy with a form of Zr₆Zn₂₃Ge, in space group Fm-3m."]}, "run_times": {"this_property": ["r²SCAN single point with electric field gradients, 2 runs (10 atoms): 11 s (1,125 k-points) and 21 s (2,560 k-points) on 16 vCPUs (AMD EPYC)."]}}